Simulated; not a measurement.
{"formula": "SrCaMnTiO6", "space_group": "P4mm", "property": "effective masses", "method": {"name": "r²SCAN+U without spin–orbit coupling or phonons, as the bare bands' conductivity masses, averaged over each edge's carriers at 300 K", "program": "The DFT code and BoltzTraP2 26.3.1", "known_error": "We have no test on magnets, whose masses depend strongly on the functional and the U."}, "notes": ["A carrier's mass is the harmonic mean over directions.", "The distance to the next band is the least at one k-point, among the states within 0.1 eV of the edge.", "The moments are held in their order, which a real crystal may have lost at 300 K. Another order, even of nearly the same energy, can halve or double a heavy mass.", "Values are capped at 50 mₑ. A heavier mass is only rough, and the interpolation's noise can make it far too light.", "These masses can depend strongly on the U, and with the same U two codes differed by a quarter in one of our tests. Real carriers in such a crystal may hop as small polarons, which are left out.", "The remaining notes are on the crystal's structure and ground state.", "In our tests on oxides, the gap in r²SCAN with a U missed measured ones by 0.5 eV on average, and was about as often too wide as too narrow.", "r²SCAN+U can choose the wrong magnetic order, or give one to a crystal that really has none."], "caution": "Some of these results are doubtful; see the notes after them.", "values": {"electron_mass_mₑ": 0.43, "electron_masses_by_direction_mₑ": {"in the ab plane": 0.28, "along c": "over 50"}, "electron_density_of_states_mass_mₑ": 1.3, "effective_density_of_conduction_states_at_300_K_per_cm3": 3.8e+19, "distance_to_the_next_conduction_band_of_its_spin_eV": 1.01, "hole_mass_mₑ": 1.6, "hole_masses_by_direction_mₑ": {"in the ab plane": 1.1, "along c": 30}, "hole_density_of_states_mass_mₑ": 3.0, "effective_density_of_valence_states_at_300_K_per_cm3": 1.3e+20, "distance_to_the_next_valence_band_of_its_spin_eV": 0.03}, "structure": {"cell": {"a": 3.828, "c": 7.648}, "sites": [["Sr", "1a", 0, 0, 0], ["Ca", "1a", 0, 0, 0.4844], ["Mn", "1b", 0.5, 0.5, 0.2483], ["Ti", "1b", 0.5, 0.5, 0.7403], ["O", "1b", 0.5, 0.5, 0.0047], ["O", "1b", 0.5, 0.5, 0.4922], ["O", "2c", 0.5, 0, 0.2566], ["O", "2c", 0.5, 0, 0.7441]], "relaxed_in": "r²SCAN+U (U = 1.7 eV on Mn and 1.4 eV on Ti)", "starting_structure": "a calculated one from the Materials Project"}, "ground_state": {"method": "r²SCAN+U", "program": "dft", "energy_above_hull_meV_per_atom": 42, "magnetic_order": "antiferromagnetic"}, "notes_on_the_results": {"notes": ["Electrons: 0.28 mₑ in the ab plane and 13000 along c, with a harmonic mean of 0.43. Their density-of-states mass, with all bands and valleys, is 1.33 mₑ. At the edge's own wavevector, the next band of its spin lies 1.52 eV higher. Among the states within 0.1 eV of the edge, that vertical distance falls to about 1.01 eV.", "The gap of these bands, 0.71 eV, is well under HSE06's, 1.76, but HSE06 can overstate the gaps of such compounds, so either may be the nearer.", "The magnetic cell is twice as large as the crystal's primitive cell. That folds the bands, so the next band can be the same one, brought from another wavevector.", "The remaining notes are on the crystal's structure and ground state.", "Another structure of this formula, one from the Materials Project in space group P2_1, lies 31 meV per atom below the crystal."]}, "run_times": {"this_property": ["r²SCAN+U single point with band energies, 7 runs (20 atoms, 200 k-points, spin-polarised): from 12 s (bands at 1 k-point) to 3.7 min (bands at 206 k-points) on 16 vCPUs, summing to 8.0 min.", "BoltzTraP2, band interpolation and Boltzmann transport (20 atoms, 10 bands, 611 irreducible k-points): 17 s on 4 vCPUs (AMD EPYC).", "Together these used 2.2 vCPU-hours."]}}